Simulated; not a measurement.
{"formula": "TiRh2Al3", "space_group": "P4/mmm", "property": "relaxed structure and formation energy", "method": {"name": "r²SCAN", "program": "dft", "known_error": "On alloys and other crystals with few anions or none in our tests, it missed measured formation enthalpies by 0.05 eV per atom and volumes by 1.5% on average. Its competing phases and elements may have used any of our builds. Put on one zero, their energies agreed within 0.13 meV per atom in nine of ten, but about one magnetic run in fifty ended in another state."}, "notes": ["A learned potential took the relaxation's first steps, and DFT finished it. No distortion of lower symmetry was looked for, except any that an order of spins or orbitals brings, so the crystal may be unstable against one.", "The hull is built from a list of measured and predicted phases of these elements, in the same method. Most of those were relaxed by a learned potential and then loosely by DFT, which in a few left the potential's cell as it was.", "In our tests the cohesive energies of 22 transition metals missed by 0.4 eV per atom on average, and a compound carries its elements' errors in proportion.", "The states at the Fermi level are averaged over about 0.1 eV.", "A label such as Al1 counts that element's sites, in the structure's order.", "The formation energy is relative to ω-Ti (lower in r²SCAN than its usual form), fcc Rh and fcc Al.", "Our list of phases has no other structure of this formula, so none was compared."], "caution": "Some of these results are doubtful; see the notes after them.", "values": {"formation_energy_eV_per_atom": -0.91, "energy_above_hull_meV_per_atom": 46, "cohesive_energy_eV_per_atom": 5.3, "band_gap_eV": 0.0, "states_at_fermi_level_per_eV_per_atom": 0.29, "unenhanced_sommerfeld_coefficient_mJ_per_K2_per_mol_of_atoms": 0.68, "density_g_per_cm3": 6.51, "volume_Å3_per_atom": 14.22, "magnetic_order": "antiferromagnetic", "kind_of_order_is_decided_in_this_method": true, "net_moment_μB_per_formula_unit": 0.0, "dimensions_of_bonding": 3, "is_polar": false, "nearest_neighbours_Å": {"Rh–Al": 2.57, "Ti–Al": 2.82}, "neighbours": {"Ti": "8 Al at 2.82 Å and 4 Ti at 2.95 Å [cuboctahedron]", "Rh": "8 Al at 2.57 Å and 5 Rh (4 at 2.95 and 1 at 3.02 Å)", "Al1": "8 Rh at 2.57 Å and 6 Al (4 at 2.95 and 2 at 3.01 Å)", "Al2": "4 Rh at 2.57 Å, 4 Ti at 2.82 Å and 5 Al (4 at 2.95 and 1 at 3.01 Å)"}, "shortest_distances_of_other_pairs_Å": {"Ti–Rh": 3.41}, "lowest_mixture_of_other_formulas": [{"formula": "Ti8Rh7Al15", "space_group": "Imm2", "share_of_atoms": 0.625, "formation_energy_eV_per_atom": -0.83, "structure_is_from": "the Materials Project"}, {"formula": "RhAl", "space_group": "Pm-3m", "share_of_atoms": 0.375, "formation_energy_eV_per_atom": -1.167, "structure_is_from": "the Materials Project"}], "energy_above_that_mixture_meV_per_atom": 46}, "structure": {"cell": {"a": 2.945, "c": 9.837}, "sites": [["Ti", "1a", 0, 0, 0], ["Rh", "2g", 0, 0, 0.3465], ["Al", "1d", 0.5, 0.5, 0.5], ["Al", "2h", 0.5, 0.5, 0.1937]], "relaxed_in": "r²SCAN", "before_relaxation": {"source": "a calculated one from the Alexandria database", "space_group": "P4/mmm", "cell": {"a": 2.953, "c": 9.952}, "sites": [["Ti", "1a", 0, 0, 0], ["Rh", "2g", 0, 0, 0.3457], ["Al", "1d", 0.5, 0.5, 0.5], ["Al", "2h", 0.5, 0.5, 0.1917]]}}, "notes_on_the_results": {"notes": ["Only some starts reach its moments, and DFT often gives such a metal moments that the real one lacks, so this one's may not be real.", "Its electrons could fill whole bands, but these overlap the next by at least 1.16 eV."]}, "run_times": {"relaxation_and_ground_state": ["The learned potential PET-MAD, first guess at the structure, which DFT may not use (6 atoms): 9 s on 4 vCPUs (AMD EPYC).", "r²SCAN single point, 15 runs: from 6 s (6 atoms, 392 k-points, light settings) to 27 s (12 atoms, 216 k-points, spin-polarised, light settings) on 4 vCPUs (Intel Xeon), summing to 3.3 min.", "r²SCAN single point (12 atoms, 576 k-points, spin-polarised): 11 s on 16 vCPUs (Intel Xeon).", "r²SCAN relaxation, 2 runs (6 atoms, 486 k-points): 12 s (6 steps) and 15 s (4 steps) on 4 vCPUs (Intel Xeon).", "r²SCAN relaxation, 3 runs: from 8 s (6 atoms, 1,152 k-points, 5 steps) to 16 s (12 atoms, 576 k-points, spin-polarised, 4 steps) on 16 vCPUs (Intel Xeon), summing to 34 s.", "r²SCAN single point with band energies (12 atoms, 576 k-points, bands at 157 k-points, spin-polarised): 17 s on 16 vCPUs (Intel Xeon).", "Together these used 32 vCPU-minutes."]}}